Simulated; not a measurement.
{"formula": "Hf2TiAlN", "space_group": "P4/mmm", "property": "relaxed structure and formation energy", "method": {"name": "r²SCAN", "program": "dft", "known_error": "On compounds other than oxides and halides in our tests, it missed measured formation enthalpies by 0.06 eV per atom and volumes by 1.6% on average. Its competing phases and elements may have used any of our builds. Put on one zero, their energies agreed within 0.13 meV per atom in nine of ten, but about one magnetic run in fifty ended in another state."}, "notes": ["A learned potential took the relaxation's first steps, and DFT finished it. No distortion of lower symmetry was looked for, except any that an order of spins or orbitals brings, so the crystal may be unstable against one.", "The values with spin–orbit coupling rest on a further run, with no atom moved and the spins started along c. All the others leave it out.", "The hull is built from a list of measured and predicted phases of these elements, in the same method. Most of those were relaxed by a learned potential and then loosely by DFT, which in a few left the potential's cell as it was.", "In our tests the cohesive energies of 22 transition metals missed by 0.4 eV per atom on average, and a compound carries its elements' errors in proportion.", "The states at the Fermi level are averaged over about 0.1 eV.", "The formation energy is relative to hcp Hf, ω-Ti (lower in r²SCAN than its usual form), fcc Al and N₂ molecules.", "Our list of phases has no other structure of this formula, so none was compared."], "caution": "Some of these results are doubtful; see the notes after them.", "values": {"formation_energy_eV_per_atom": -0.953, "energy_above_hull_meV_per_atom": 110, "cohesive_energy_eV_per_atom": 6.11, "band_gap_eV": 0.0, "states_at_fermi_level_per_eV_per_atom": 0.29, "unenhanced_sommerfeld_coefficient_mJ_per_K2_per_mol_of_atoms": 0.68, "density_g_per_cm3": 9.32, "volume_Å3_per_atom": 15.89, "magnetic_order": "antiferromagnetic", "kind_of_order_is_decided_in_this_method": true, "net_moment_μB_per_formula_unit": 0.0, "formation_energy_with_spin_orbit_eV_per_atom": -0.954, "band_gap_with_spin_orbit_eV": 0.0, "states_at_fermi_level_with_spin_orbit_per_eV_per_atom": 0.32, "dimensions_of_bonding": 3, "is_polar": false, "nearest_neighbours_Å": {"Ti–N": 2.01, "Hf–N": 2.22, "Hf–Al": 3.0}, "neighbours": {"Hf": "2 N at 2.22 Å (180° apart), 4 Ti at 3.00 Å, 4 Al at 3.00 Å and 4 Hf at 3.15 Å", "Ti": "2 N at 2.01 Å (180° apart), 8 Hf at 3.00 Å and 4 Al at 3.15 Å", "Al": "8 Hf at 3.00 Å and 4 Ti at 3.15 Å [cuboctahedron]", "N": "2 Ti at 2.01 Å (180° apart) and 4 Hf at 2.22 Å [NTi₂Hf₄ octahedron]"}, "lowest_mixture_of_other_formulas": [{"formula": "Hf3AlN", "space_group": "Cmcm", "share_of_atoms": 0.667, "formation_energy_eV_per_atom": -1.051, "structure_is_from": "the Materials Project"}, {"formula": "Ti3AlN", "space_group": "Cmcm", "share_of_atoms": 0.333, "formation_energy_eV_per_atom": -1.087, "structure_is_by_analogy": true}], "energy_above_that_mixture_meV_per_atom": 110}, "structure": {"cell": {"a": 4.448, "c": 4.016}, "sites": [["Hf", "2e", 0, 0.5, 0.5], ["Ti", "1a", 0, 0, 0], ["Al", "1c", 0.5, 0.5, 0], ["N", "1b", 0, 0, 0.5]], "relaxed_in": "r²SCAN", "before_relaxation": {"source": "a calculated one from the Alexandria database", "space_group": "P4/mmm", "cell": {"a": 4.458, "c": 4.046}, "sites": [["Hf", "2e", 0, 0.5, 0.5], ["Ti", "1a", 0, 0, 0], ["Al", "1c", 0.5, 0.5, 0], ["N", "1b", 0, 0, 0.5]]}}, "notes_on_the_results": {"notes": ["Only some starts reach its moments, and DFT often gives such a metal moments that the real one lacks, so this one's may not be real.", "It has no gap, as the valence and conduction bands overlap, by at least 0.48 eV.", "With spin–orbit coupling it has no gap, as the valence and conduction bands overlap by at least 0.43 eV. Without it there is none, as they overlap by at least 0.48 eV. The two overlaps come from different k-points, so a change in them needn't all be the coupling's."]}, "run_times": {"relaxation_and_ground_state": ["The learned potential PET-MAD, first guess at the structure, which DFT may not use (5 atoms): 13 s on 4 vCPUs (AMD EPYC).", "r²SCAN single point, 11 runs: from 5 s (5 atoms, 384 k-points, light settings) to 38 s (10 atoms, 192 k-points, spin-polarised, light settings) on 4 vCPUs, summing to 2.8 min.", "r²SCAN single point (10 atoms, 576 k-points, spin-polarised): 20 s on 16 vCPUs (Intel Xeon).", "r²SCAN relaxation, 2 runs (5 atoms, 490 k-points, spin-polarised, 4 steps): 20 to 23 s each on 4 vCPUs (Intel Xeon).", "r²SCAN single point with band energies, 4 runs (10 atoms, 576 k-points, spin-polarised): from 9 s (bands at 28 k-points) to 52 s (bands at 418 k-points) on 16 vCPUs, summing to 87 s.", "r²SCAN single point with density of states (10 atoms, 128 k-points, 1,024-point k-mesh for the density of states, spin-polarised): 9 s on 16 vCPUs (AMD EPYC).", "r²SCAN+SOC single point with density of states (10 atoms, 128 k-points, 1,024-point k-mesh for the density of states): 31 s on 16 vCPUs (AMD EPYC).", "r²SCAN+SOC single point with band energies (10 atoms, 128 k-points, bands at 13 k-points): 15 s on 16 vCPUs (AMD EPYC).", "Together these used 58 vCPU-minutes."]}}